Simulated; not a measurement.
{"formula": "C12H16Cl6N2O3", "space_group": "P2/c", "property": "relaxed structure and formation energy", "method": {"name": "r²SCAN+rVV10", "program": "dft", "known_error": "On molecular and organic crystals with hydrogen in our tests, none with a Hubbard U, it put 14 formation energies 0.1 eV per atom below their measured enthalpies, and made volumes 5% too small, on average. Its competing phases and elements may have used any of our builds. Put on one zero, their energies agreed within 0.13 meV per atom in nine of ten, but about one magnetic run in fifty ended in another state."}, "notes": ["The hull is built from a list of measured and predicted phases of these elements, in the same method. Most of those were relaxed by a learned potential and then loosely by DFT, which in a few left the potential's cell as it was.", "The formation energy leaves out zero-point energy, which matters with so much hydrogen, and in our tests those of compounds rich in N–H bonds lay 0.06 to 0.19 eV per atom below their measured enthalpies.", "The cohesive energy is relative to free atoms, and not to free molecules.", "An organic compound can lie far above the hull and still keep, since its bonds change only over high barriers.", "The groups are judged by their atoms' distances, and leave out bonds to metals.", "A label such as C1 counts that element's sites, in the structure's order.", "The formation energy is relative to graphite, H₂ molecules, O₂ molecules, N₂ molecules and Cl₂ molecules.", "Our list of phases has no other structure of this formula, so none was compared.", "In a crystal of molecules, the gap in r²SCAN+rVV10 was typically 35 to 45% narrower than by G₀W₀ in our tests."], "values": {"formation_energy_eV_per_atom": -0.411, "energy_above_hull_meV_per_atom": 174, "cohesive_energy_eV_per_atom": 4.41, "band_gap_eV": 3.94, "gap_is_direct": false, "least_direct_gap_eV": 4.06, "density_g_per_cm3": 1.59, "volume_Å3_per_atom": 12.02, "magnetic_order": "none", "covalent_groups_of_non_metals_per_formula_unit": {"C12H10Cl4N2": 1, "H2O": 3}, "dimensions_of_bonding": 0, "is_polar": false, "nearest_neighbours_Å": {"H–O": 0.98, "H–N": 1.04, "C–H": 1.08, "C–C": 1.38, "C–Cl": 1.73, "H–Cl": 2.13}, "neighbours": {"C1": "2 C at 1.38 and 1.39 Å and 1 N at 1.44 Å", "C2 and C5": "1 H at 1.08 Å and 2 C at 1.38 to 1.39 Å (C–C–C 120 to 121°)", "C3 and C4": "2 C at 1.39 to 1.40 Å (120 to 122° apart) and 1 Cl at 1.73 Å", "C6": "3 C (1 at 1.39, 1 at 1.40 and 1 at 1.48 Å)", "H1 and H3": "1 O at 0.98 Å, facing 1 Cl at 2.13 to 2.14 Å (O–H···Cl 163 to 176°)", "H2": "1 O at 0.98 Å, facing 1 O at 1.77 Å (O–H···O 169°)", "H4 and H5": "1 N at 1.04 Å, facing 1 Cl at 2.13 Å (N–H···Cl 160 to 168°)", "H6": "1 N at 1.07 Å, facing 1 O at 1.59 Å (N–H···O 168°)", "H7 and H8": "1 C at 1.08 Å", "O1 and O2": "2 H at 0.98 Å (103 to 105° apart)", "N": "3 H (2 at 1.04 and 1 at 1.07 Å) and 1 C at 1.44 Å", "Cl1": "4 H (3 at 2.13 and 1 at 2.14 Å)", "Cl2 and Cl3": "1 C at 1.73 Å"}, "lowest_mixture_of_other_formulas": [{"formula": "C", "share_of_atoms": 0.295}, {"formula": "(H3O)Cl", "space_group": "R3m", "share_of_atoms": 0.256, "formation_energy_eV_per_atom": -0.969, "structure_is_from": "the Materials Project"}, {"formula": "NH4(HCl)3Cl", "space_group": "R3c", "share_of_atoms": 0.205, "formation_energy_eV_per_atom": -0.674, "structure_is_by_analogy": true}, {"formula": "NH4Cl", "space_group": "P-43m", "share_of_atoms": 0.205, "formation_energy_eV_per_atom": -0.706, "structure_is_from": "the Materials Project"}, {"formula": "CO2", "space_group": "Pa-3", "share_of_atoms": 0.038, "formation_energy_eV_per_atom": -1.384, "structure_is_from": "the Materials Project"}], "energy_above_that_mixture_meV_per_atom": 174}, "structure": {"cell": {"a": 14.857, "b": 5.173, "c": 12.913, "beta": 109.17}, "sites": [["C", "4g", 0.2539, 0.2292, 0.0959], ["C", "4g", 0.2887, 0.0845, 0.1908], ["C", "4g", 0.3149, 0.3901, 0.0636], ["C", "4g", 0.3847, 0.0978, 0.252], ["C", "4g", 0.4113, 0.3964, 0.1239], ["C", "4g", 0.4482, 0.2493, 0.2189], ["H", "4g", 0.0196, 0.4503, 0.201], ["H", "4g", 0.0899, 0.1052, 0.3128], ["H", "4g", 0.1172, 0.149, 0.7691], ["H", "4g", 0.1188, 0.3847, 0.0358], ["H", "4g", 0.1213, 0.066, 0.0602], ["H", "4g", 0.1441, 0.1648, 0.9477], ["H", "4g", 0.2413, 0.037, 0.7176], ["H", "4g", 0.4584, 0.4806, 0.5973], ["O", "2e", 0, 0.3354, 0.25], ["O", "4g", 0.1366, 0.0361, 0.8333], ["N", "4g", 0.1542, 0.2134, 0.0314], ["Cl", "4g", 0.0715, 0.289, 0.6046], ["Cl", "4g", 0.27, 0.4144, 0.45], ["Cl", "4g", 0.4239, 0.0786, 0.8723]], "relaxed_in": "r²SCAN+rVV10", "before_relaxation": {"source": "a measured one from the Crystallography Open Database", "space_group": "P2/c", "cell": {"a": 14.938, "b": 5.227, "c": 13.14, "beta": 109.79}, "sites": [["C", "4g", 0.2542, 0.2326, 0.0965], ["C", "4g", 0.2889, 0.0908, 0.1901], ["C", "4g", 0.3145, 0.39, 0.0649], ["C", "4g", 0.3847, 0.1048, 0.2509], ["C", "4g", 0.4108, 0.3976, 0.1252], ["C", "4g", 0.4478, 0.2532, 0.2189], ["H", "4g", 0.015, 0.431, 0.2077], ["H", "4g", 0.096, 0.079, 0.3173], ["H", "4g", 0.1176, 0.139, 0.773], ["H", "4g", 0.1198, 0.375, 0.0379], ["H", "4g", 0.1246, 0.088, 0.0562], ["H", "4g", 0.1448, 0.189, 0.9536], ["H", "4g", 0.2489, 0.003, 0.7145], ["H", "4g", 0.4524, 0.493, 0.6001], ["O", "2e", 0, 0.3457, 0.25], ["O", "4g", 0.1352, 0.0386, 0.8333], ["N", "4g", 0.1536, 0.2163, 0.0314], ["Cl", "4g", 0.0745, 0.2872, 0.6042], ["Cl", "4g", 0.2699, 0.4195, 0.4512], ["Cl", "4g", 0.425, 0.0709, 0.87]]}}, "measured": ["Measured at 100 K: a = 14.938 Å, b = 5.227 Å, c = 13.140 Å and β = 109.79° (CrystEngComm, 2007; COD 7202798). The relaxed volume is 2.9% smaller. In the measured cell, the relaxed fractional coordinates put every atom but H within 0.06 Å of its measured place, and every H within 0.23 Å. A measured place of H is often rough, above all where it was found with X-rays, which hardly see H and put it too near the atom that it is bonded to."], "notes_on_the_results": {"notes": ["DFT reaches this structure both by itself and after a learned potential has taken the relaxation's first steps. No distortion of lower symmetry was looked for, except any that an order of spins or orbitals brings, so the crystal may be unstable against one.", "The strongest bonds, judged by their lengths, form separate C₁₂H₁₀N₂Cl₄ and H₂O groups and single Cl atoms, and the shortest contact between those is H–O at 1.59 Å. Between atoms other than H it is O–N at 2.65 Å.", "No moments survive from a start with parallel spins.", "The band gap is indirect, from a point near k = (0, 0.4, 0) to the zone-boundary point k = (0.5, 0, 0). The least direct gap lies at a point near k = (0.39, 0, −0.06). Here k is in the reciprocal axes of the conventional cell."]}, "run_times": {"relaxation_and_ground_state": ["The learned potential PET-MAD, first guess at the structure, which DFT may not use (78 atoms): 30 s on 4 vCPUs (AMD EPYC).", "r²SCAN+rVV10 single point, 2 runs (78 atoms, 15 k-points, spin-polarised): 22 to 26 s each on 16 vCPUs (Intel Xeon).", "r²SCAN+rVV10 relaxation, 3 runs (78 atoms): from 28 s (8 k-points, 8 steps) to 56 s (48 k-points, 2 steps) on 16 vCPUs (Intel Xeon), summing to 2.1 min.", "r²SCAN+rVV10 single point with band energies, 3 runs (78 atoms, 15 k-points): from 17 s (bands at 10 k-points) to 42 s (bands at 49 k-points) on 16 vCPUs (Intel Xeon), summing to 94 s.", "Together these used 74 vCPU-minutes."]}}